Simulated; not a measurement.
{"formula": "Mg(BF4)F", "space_group": "C2/c", "property": "spin–orbit splittings at the band edges", "method": {"name": "r²SCAN with spin–orbit coupling", "program": "dft", "known_error": "In our tests on 11 semiconductors with no atom heavier than tellurium, r²SCAN's split-off energies were typically 5% under the measured ones (in Carrier and Wei, arXiv:cond-mat/0403409), while its gaps are usually too narrow, and its spin splittings have had only one test against measurement (Sakano et al., arXiv:1205.3005)."}, "notes": ["The bands, and so the gap, were made self-consistent with spin–orbit coupling, with no atom moved.", "The crystal has an inversion, which with time reversal keeps every level twofold, so no band's spins are split.", "Coordinates of k are in the reciprocal axes of the conventional cell.", "The remaining notes are on the crystal's structure and ground state.", "The gap of a halide in r²SCAN is typically 25 to 35% too narrow, by our tests."], "structure": {"cell": {"a": 7.327, "b": 7.101, "c": 7.19, "beta": 119.55}, "sites": [["Mg", "4a", 0, 0, 0], ["B", "4e", 0, 0.3886, 0.25], ["F", "4e", 0, 0.9233, 0.25], ["F", "8f", -0.0049, 0.2749, 0.0875], ["F", "8f", 0.1786, 0.5019, 0.3365]], "relaxed_in": "r²SCAN", "starting_structure": "a calculated one from the Alexandria database"}, "values": {"r²SCAN_gap_without_the_coupling_eV": 8.48, "r²SCAN_gap_with_the_coupling_eV": 8.48, "valence_top_at": "near k = (0.28, 0.06, 0.28)", "conduction_bottom_at": "Γ", "valence_spin_splitting_meV": 0, "valence_spin_splitting_coefficient_α_eV_Å": 0, "conduction_spin_splitting_meV": 0, "conduction_spin_splitting_coefficient_α_eV_Å": 0}, "ground_state": {"method": "r²SCAN", "program": "dft", "energy_above_hull_meV_per_atom": 16, "magnetic_order": "none"}, "notes_on_the_results": {"notes": ["Without the coupling, neither edge is a threefold level that lies clear of the other bands, so no split-off energy is given."]}, "run_times": {"this_property": ["r²SCAN+SOC single point with band energies (14 atoms, 64 k-points, with a search for the band edges over many further k-points): 10 s on 16 vCPUs (AMD EPYC)."]}}